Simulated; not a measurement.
{"formula": "ScNi6Zn6", "space_group": "Immm", "property": "orbital make-up of the electronic states", "method": {"name": "r²SCAN, with Löwdin's projections of the states", "program": "our DFT code", "known_error": "In our tests on 61 crystals, our DFT code and VASP agreed within 0.05 eV on a centre and 1 point on a share nine times in ten, but another choice of orbitals often changes a share by 10 to 60% of itself, and typically moves a centre by 0.1 eV, or by 0.3 for an early metal's d and 0.7 for a metal's p."}, "notes": ["Our DFT code projects the states on free atoms' orbitals, made orthogonal by Löwdin's method, and our own script averages over energy, so counts and shares are approximate.", "A shell's centre is the mean energy of the middle 80% of its filled states, over all its element's atoms, and its marks are the means around their 10% and 90% points. Its count includes its share of the bonds, so a formally empty shell has one too.", "In our tests against measurement (in arXiv:1505.05245 and arXiv:2007.11150), r²SCAN put the d states of Zn and Cd 1.6 to 3.2 eV too high.", "Energies are from the Fermi level, and states are counted down to −12 eV, or −17 for Sc 3d and Zn 3d. A shell may have gaps between its marks, so its centre is a mean and needn't be a level. Weight in a distant band can pull a mark far out, and the centre too.", "Densities of states are of both spins, and are converged to about 5%, except beside narrow peaks and in dips. Those at the Fermi level are averaged over about 0.1 eV, so beside a steep edge they take in its tail.", "The rest of the states lies in shells that aren't named, such as most elements' outer s, or in no orbital, as between the atoms. Most metals' empty p shells aren't projected on, so their neighbours' counts and shares take in part of that weight.", "The d shell of Sc is wide enough to take in part of the neighbours' states, so its weight in the filled states and at the Fermi level can be too high."], "structure": {"cell": {"a": 4.859, "b": 8.117, "c": 8.429}, "sites": [["Sc", "2a", 0, 0, 0], ["Ni", "4h", 0, 0.2701, 0.5], ["Ni", "8k", 0.25, 0.25, 0.25], ["Zn", "4g", 0, 0.3369, 0], ["Zn", "4i", 0, 0, 0.3475], ["Zn", "4j", 0.5, 0, 0.1941]], "relaxed_in": "r²SCAN", "starting_structure": "a calculated one from the Alexandria database"}, "values": {"filled_shells": {"Sc 3d": {"electrons_per_atom": 2.1, "centre_eV": -2.26, "lower_mark_eV": -5.8, "upper_mark_eV": -0.3}, "Ni 3d": {"electrons_per_atom": 9.0, "centre_eV": -1.79, "lower_mark_eV": -3.4, "upper_mark_eV": -0.6}, "Zn 3d": {"electrons_per_atom": 10.0, "centre_eV": -7.35, "lower_mark_eV": -7.8, "upper_mark_eV": -6.9}}, "states_at_the_fermi_level_per_eV_per_atom": 0.47, "mean_states_per_eV_per_atom_in_ranges_from_the_fermi_level": {"−1.5 to 0 eV": 1.32, "−0.3 to 0 eV": 0.63, "0 to 0.3 eV": 0.42, "0 to 1.5 eV": 0.49}, "shares_at_the_fermi_level_percent": {"Ni 3d": 50, "Sc 3d": 12, "Zn 3d": 1, "the rest": 37}, "states_at_the_fermi_level_per_eV_per_atom_of_its_element": {"Sc 3d": 0.75, "Ni 3d": 0.51, "Zn 3d": 0.013}}, "ground_state": {"method": "r²SCAN", "program": "our DFT code", "energy_above_hull_meV_per_atom": 41, "magnetic_order": "none"}, "notes_on_the_results": {"notes": ["Within 1.5 eV of the Fermi level the density of states, per eV and atom and averaged over about 0.1 eV, is highest (2.34) at −0.75 eV. It stays above half of that from −2.63 to −0.53 eV, which reaches beyond those 1.5 eV. Within 1.5 eV of the Fermi level it is lowest (0.35) at +1.45 eV."]}, "run_times": {"this_property": ["Our DFT code, r²SCAN single point with density of states (13 atoms, 9×9×9 k-mesh, 16×16×16 k-mesh for the density of states): 59 s on 16 vCPUs (AMD EPYC)."]}}